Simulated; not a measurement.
{"formula": "MgZrN2", "space_group": "I4_1/amd", "property": "point defect", "of": {"defect": "Zr on Mg's site"}, "method": {"name": "DD-RSH-CAM supercell at one k-point, with the atoms held where r²SCAN left them after a search in PBEsol, and corrected for its size", "program": "VASP 6.6.1, with our DFT code for the band gap and the permittivities, and pydefect 0.10.1 for the correction", "known_error": "This sort of defect wasn't checked systematically, but donors' levels deeper than 0.1 eV were 0.4 eV from measured ones on average, and anion vacancies' 0.2 eV."}, "notes": ["Charges from +2 to 0 were calculated, in a supercell of 80 atoms whose images lie 10.0 Å apart. There, at one mean-value k-point, away from Γ, VASP relaxed ten defect structures with PBEsol, and then, with r²SCAN, the best at each charge that the defect held. A relaxation stops, often at its first step in the second functional, once it is predicted to gain under 4 meV more in the first or 8 meV in the second, and that gain is counted. One that runs out of steps may have up to 50 meV left. The size correction (after Kumagai and Oba) uses a static permittivity of 42 to 56 by axis.", "Only the nearest neighbours are listed, so longer bonds may be left out.", "A shallow level's depth isn't the hybrid's own, since the model takes its mass and permittivity from the study in r²SCAN."], "caution": "Some of these results are doubtful; see the notes after them.", "structure": {"origin_choice": 2, "cell": {"a": 4.457, "c": 9.209}, "sites": [["Mg", "4a", 0, 0.75, 0.125], ["Zr", "4b", 0, 0.25, 0.375], ["N", "8e", 0, 0.25, 0.1347]], "relaxed_in": "r²SCAN", "starting_structure": "a calculated one from the Materials Project"}, "values": {"host_band_gap_eV": 1.75, "stable_charges": [2, 1, 0], "further_charges_may_be_stable": true, "transition_levels": [{"charges": "+2/+1", "above_valence_band_eV": 1.75, "below_conduction_band_eV": 0.0, "kind": "shallow donor"}, {"charges": "+1/0", "above_valence_band_eV": 1.75, "below_conduction_band_eV": 0.0, "kind": "shallow donor"}]}, "ground_state": {"method": "r²SCAN", "program": "our DFT code", "energy_above_hull_meV_per_atom": 0, "magnetic_order": "none"}, "notes_on_the_results": {"notes": ["VASP then ran DD-RSH-CAM on two of the defect's structures and on the perfect cell, with the atoms held. Those are the states that were stable in r²SCAN or might become so, with any other spin that lay lowest in PBEsol but that neither of the two could hold, and the hybrid hasn't tested any other charge. The valence-band top is the perfect cell's highest level, moved by r²SCAN's step from its k-point to the true top, and the gap of 1.7 eV is DD-RSH-CAM's by our DFT code. DD-RSH-CAM's share of exact exchange falls from 100% at short range to 12% at long range, which is the inverse of the crystal's electronic permittivity, and is half way between at 0.3 Å. Where a band edge is made of d levels whose shell isn't full, DD-RSH-CAM's gap can be far too wide: by 1 to 3 eV in the monoxides from MnO to NiO (Liu et al., 2020, J. Phys.: Condens. Matter 32, 015502). In our tests it is 0.7 eV too wide in TiO₂, whose shell is empty, and in LiCoO₂, whose cobalt has no moment, it is 6.5 eV where HSE06 gives 4.2.", "As the Fermi level rises through the gap, the defect's charge goes from +2 to +1, then 0. (+2/+1) is shallow: no deeper state of its electron was found, and a hydrogen-like model with a calculated band mass of 0.29 free-electron masses binds it by under 0.01 eV. (+1/0) is shallow: no deeper state of its electron was found, and a hydrogen-like model with a calculated band mass of 0.29 free-electron masses binds it by under 0.01 eV. No negative state was found to be stable in the gap.", "Counting from the valence-band top, the study from r²SCAN's energies, in HSE06's gap of 1.6 eV, has (+2/+1) shallow, under 0.01 eV from the conduction-band bottom by a hydrogen-like model; (+1/0) shallow, under 0.01 eV from the conduction-band bottom by a hydrogen-like model.", "At a charge of +2, it has 6 N at 2.19 to 2.31 Å, where Mg had 6 N at 2.23 to 2.39 Å.", "Where Zr has a partly filled d or f shell, its levels are less sure, since its structures and spins come from semilocal functionals, and a hybrid too can misplace such a shell. No run was made at a negative charge, since the search stops where PBEsol shows no level of the defect's own for more electrons, so such a state isn't ruled out.", "The remaining notes are on the crystal's structure and ground state.", "At its size, the gap in r²SCAN is typically 20 to 40% too narrow, by our tests, and can be under half the real one."]}, "run_times": {"this_property": ["Our DFT code, r²SCAN DFPT permittivity and Born charges with their ground state (8 atoms, 245 k-points, 980-point k-mesh for the density and further k-points of its own for the field's response): 16 s on 16 vCPUs (AMD EPYC).", "Our DFT code, RPA@r²SCAN dielectric matrix at one q-point with its ground state (8 atoms, 9 k-points, 821 empty bands, 150 eV screening cutoff): 11 s on 4 vCPUs (AMD EPYC).", "Our DFT code, DD-RSH-CAM single point (8 atoms, 147 k-points): 6.7 min on 16 vCPUs (AMD EPYC).", "Our DFT code, r²SCAN single point (8 atoms, 5×5×5 k-mesh): 2 s on 4 vCPUs (AMD EPYC 9R45).", "Our DFT code, HSE06 single point (8 atoms, 147 k-points): 9.7 min on 16 vCPUs (Intel Xeon).", "Our DFT code, r²SCAN single point with band energies (8 atoms, 245 k-points, bands at 4 k-points): 4 s on 4 vCPUs (Intel Xeon 6975P-C).", "Our DFT code, r²SCAN DFPT Γ-point phonons, permittivity and Born charges with their ground state (8 atoms, 245 k-points, 980-point k-mesh for the density and further k-points of its own for the field's response): 32 s on 16 vCPUs (Intel Xeon).", "pydefect, finite-size charge corrections, 9 runs: 2 to 4 s each on 4 vCPUs, summing to 23 s.", "Its runs, timed or not, include those on the perfect crystal, and the semilocal search for the defect's structures."]}}